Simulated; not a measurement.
{"series": "on amorphous SiO₂ with 4.1 OH per nm²: first SnL₄ binds at O–H and loses L as HL; and in this step the grafted group loses L as HL to another O–H", "what_changes": "the ligand L", "about": "These values are gathered from the members' own records, and the series may have further members that aren't given here. A pair of members is compared in the methods that have both. The methods disagree on it if two put it in opposite orders, each by more than any stated margin, and it's otherwise too close to tell if one is within that margin. Signs are counted likewise. A percentage is null where the mean size is within the margin. Agreement between methods doesn't show that they're right.", "quantities": [{"quantity": "the barrier from the lowest earlier minimum on the surface to the saddle, in eV", "methods_and_checks": ["Plane-wave PAW DFT on slabs in the DFT code, with no zero-point terms. A learned potential proposed the structures, r²SCAN+rVV10 converged them, and any other method is a single point on those. This sort of step missed our check against measurements. Against 4 measured apparent activation energies, of silanes with silica's OH and of water with Al–CH₃, with zero-point terms added, r²SCAN+rVV10 was off by 0.27 eV on average (31% of their mean size), and too low in 2. On the same structures the error was 0.26 eV (30%) in HSE06-D3(BJ), 0.28 eV (33%) in rev-vdW-DF2, 0.48 eV (56%) in RPBE. Of 5 differences over 0.3 eV between those cases, r²SCAN+rVV10 had the right sign in 3, and was off by 0.45 eV (55%) on average. One reference was measured in supercritical CO₂, and one is our slope through two measured rates. No barrier of a metal precursor, or on a nitride, was checked. As a rough test of energies, one molecule's ligand exchanges in r²SCAN+rVV10 released this share of a whole cycle's measured heat, which includes the film's condensation: 72% for Al₂O₃. RPBE has no dispersion term, so can put a state that dispersion binds, as it does a large adsorbed molecule, far too high. The methods' agreement is therefore also counted without it. A value “on a cluster” is a hybrid's on the slab, corrected to the named method on a cluster that is cut from it, and so isn't independent of that hybrid's."], "members": [{"member": "Br", "note": "Its first exchange was kept to paired silanols, and so may be at another site than that exchange's own record has. It lies at whichever site of one amorphous patch its own search chose, so a difference from another member can be that of their sites.", "r²SCAN+rVV10": 1.21, "CCSD(T) on a cluster": 1.34, "HSE06-D3(BJ)": 1.41, "rev-vdW-DF2": 1.25, "RPBE": 1.38, "ωB97M-V": 1.36}, {"member": "Cl", "note": "Its first exchange was kept to paired silanols, and so may be at another site than that exchange's own record has. It lies at whichever site of one amorphous patch its own search chose, so a difference from another member can be that of their sites.", "r²SCAN+rVV10": 0.91, "CCSD(T) on a cluster": 1.01, "HSE06-D3(BJ)": 0.89, "rev-vdW-DF2": 0.83, "RPBE": 0.93, "ωB97M-V": 1.04}, {"member": "NMe₂", "note": "Its first exchange was kept to paired silanols, and so may be at another site than that exchange's own record has. It lies at whichever site of one amorphous patch its own search chose, so a difference from another member can be that of their sites.", "r²SCAN+rVV10": 0.34, "CCSD(T) on a cluster": 0.51, "HSE06-D3(BJ)": 0.47, "rev-vdW-DF2": 0.35, "RPBE": 0.28, "ωB97M-V": 0.5}], "agreement": {"margin": 0.03, "all methods but CCSD(T) on a cluster and RPBE": {"on_each_member's_sign": {"agree": 3, "disagree": 0}, "on_each_pair's_order": {"agree": 3, "disagree": 0}}, "all methods": {"on_each_member's_sign": {"agree": 3, "disagree": 0}, "on_each_pair's_order": {"agree": 3, "disagree": 0}}, "HSE06-D3(BJ) against r²SCAN+rVV10": {"on_each_member's_sign": {"agree": 3, "disagree": 0}, "on_each_pair's_order": {"agree": 3, "disagree": 0}, "mean_difference": 0.103, "mean_absolute_difference_as_percent_of_the_mean_size": 14.2, "mean_absolute_difference_in_changes_between_members_as_percent_of_their_mean_size": 25.3}, "rev-vdW-DF2 against r²SCAN+rVV10": {"on_each_member's_sign": {"agree": 3, "disagree": 0}, "on_each_pair's_order": {"agree": 3, "disagree": 0}, "mean_difference": -0.01, "mean_absolute_difference_as_percent_of_the_mean_size": 5.3, "mean_absolute_difference_in_changes_between_members_as_percent_of_their_mean_size": 13.8}, "ωB97M-V against r²SCAN+rVV10": {"on_each_member's_sign": {"agree": 3, "disagree": 0}, "on_each_pair's_order": {"agree": 3, "disagree": 0}, "mean_difference": 0.147, "mean_absolute_difference_as_percent_of_the_mean_size": 17.9, "mean_absolute_difference_in_changes_between_members_as_percent_of_their_mean_size": 3.4}, "CCSD(T) on a cluster against r²SCAN+rVV10": {"on_each_member's_sign": {"agree": 3, "disagree": 0}, "on_each_pair's_order": {"agree": 3, "disagree": 0}, "mean_difference": 0.133, "mean_absolute_difference_as_percent_of_the_mean_size": 16.3, "mean_absolute_difference_in_changes_between_members_as_percent_of_their_mean_size": 8.0}, "RPBE against r²SCAN+rVV10": {"on_each_member's_sign": {"agree": 3, "disagree": 0}, "on_each_pair's_order": {"agree": 3, "disagree": 0}, "mean_difference": 0.0433, "mean_absolute_difference_as_percent_of_the_mean_size": 10.2, "mean_absolute_difference_in_changes_between_members_as_percent_of_their_mean_size": 26.4}}}, {"quantity": "the largest rise on the whole way from the reactants to the products, any desorption included, in eV", "methods_and_checks": ["Plane-wave PAW DFT on slabs in the DFT code, with no zero-point terms. A learned potential proposed the structures, r²SCAN+rVV10 converged them, and any other method is a single point on those. This sort of step missed our check against measurements. Against 4 measured apparent activation energies, of silanes with silica's OH and of water with Al–CH₃, with zero-point terms added, r²SCAN+rVV10 was off by 0.27 eV on average (31% of their mean size), and too low in 2. On the same structures the error was 0.26 eV (30%) in HSE06-D3(BJ), 0.28 eV (33%) in rev-vdW-DF2, 0.48 eV (56%) in RPBE. Of 5 differences over 0.3 eV between those cases, r²SCAN+rVV10 had the right sign in 3, and was off by 0.45 eV (55%) on average. One reference was measured in supercritical CO₂, and one is our slope through two measured rates. No barrier of a metal precursor, or on a nitride, was checked. As a rough test of energies, one molecule's ligand exchanges in r²SCAN+rVV10 released this share of a whole cycle's measured heat, which includes the film's condensation: 72% for Al₂O₃. RPBE has no dispersion term, so can put a state that dispersion binds, as it does a large adsorbed molecule, far too high. The methods' agreement is therefore also counted without it. A value “on a cluster” is a hybrid's on the slab, corrected to the named method on a cluster that is cut from it, and so isn't independent of that hybrid's."], "members": [{"member": "Br", "note": "Its first exchange was kept to paired silanols, and so may be at another site than that exchange's own record has. It lies at whichever site of one amorphous patch its own search chose, so a difference from another member can be that of their sites.", "r²SCAN+rVV10": 1.26, "CCSD(T) on a cluster": 1.34, "HSE06-D3(BJ)": 1.41, "rev-vdW-DF2": 1.25, "RPBE": 1.38, "ωB97M-V": 1.36}, {"member": "Cl", "note": "Its first exchange was kept to paired silanols, and so may be at another site than that exchange's own record has. It lies at whichever site of one amorphous patch its own search chose, so a difference from another member can be that of their sites.", "r²SCAN+rVV10": 0.98, "CCSD(T) on a cluster": 1.01, "HSE06-D3(BJ)": 0.89, "rev-vdW-DF2": 0.83, "RPBE": 0.93, "ωB97M-V": 1.04}, {"member": "NMe₂", "note": "Its first exchange was kept to paired silanols, and so may be at another site than that exchange's own record has. It lies at whichever site of one amorphous patch its own search chose, so a difference from another member can be that of their sites.", "r²SCAN+rVV10": 0.92, "CCSD(T) on a cluster": 0.91, "HSE06-D3(BJ)": 0.82, "rev-vdW-DF2": 0.78, "RPBE": 0.28, "ωB97M-V": 0.91}], "agreement": {"margin": 0.03, "all methods but CCSD(T) on a cluster and RPBE": {"on_each_member's_sign": {"agree": 3, "disagree": 0}, "on_each_pair's_order": {"agree": 3, "disagree": 0}}, "all methods": {"on_each_member's_sign": {"agree": 3, "disagree": 0}, "on_each_pair's_order": {"agree": 3, "disagree": 0}}, "HSE06-D3(BJ) against r²SCAN+rVV10": {"on_each_member's_sign": {"agree": 3, "disagree": 0}, "on_each_pair's_order": {"agree": 3, "disagree": 0}, "mean_difference": -0.0133, "mean_absolute_difference_as_percent_of_the_mean_size": 10.8, "mean_absolute_difference_in_changes_between_members_as_percent_of_their_mean_size": 73.5}, "rev-vdW-DF2 against r²SCAN+rVV10": {"on_each_member's_sign": {"agree": 3, "disagree": 0}, "on_each_pair's_order": {"agree": 3, "disagree": 0}, "mean_difference": -0.1, "mean_absolute_difference_as_percent_of_the_mean_size": 9.5, "mean_absolute_difference_in_changes_between_members_as_percent_of_their_mean_size": 41.2}, "ωB97M-V against r²SCAN+rVV10": {"on_each_member's_sign": {"agree": 3, "disagree": 0}, "on_each_pair's_order": {"agree": 3, "disagree": 0}, "mean_difference": 0.05, "mean_absolute_difference_as_percent_of_the_mean_size": 5.4, "mean_absolute_difference_in_changes_between_members_as_percent_of_their_mean_size": 32.4}, "CCSD(T) on a cluster against r²SCAN+rVV10": {"on_each_member's_sign": {"agree": 3, "disagree": 0}, "on_each_pair's_order": {"agree": 3, "disagree": 0}, "mean_difference": 0.0333, "mean_absolute_difference_as_percent_of_the_mean_size": 3.8, "mean_absolute_difference_in_changes_between_members_as_percent_of_their_mean_size": 26.5}, "RPBE against r²SCAN+rVV10": {"on_each_member's_sign": {"agree": 3, "disagree": 0}, "on_each_pair's_order": {"agree": 3, "disagree": 0}, "mean_difference": -0.19, "mean_absolute_difference_as_percent_of_the_mean_size": 25.6, "mean_absolute_difference_in_changes_between_members_as_percent_of_their_mean_size": 223.5}}}, {"quantity": "the reaction energy, in eV", "methods_and_checks": ["Plane-wave PAW DFT on slabs in the DFT code, with no zero-point terms. A learned potential proposed the structures, r²SCAN+rVV10 converged them, and any other method is a single point on those. This sort of step missed our check against measurements. Against 4 measured apparent activation energies, of silanes with silica's OH and of water with Al–CH₃, with zero-point terms added, r²SCAN+rVV10 was off by 0.27 eV on average (31% of their mean size), and too low in 2. On the same structures the error was 0.26 eV (30%) in HSE06-D3(BJ), 0.28 eV (33%) in rev-vdW-DF2, 0.48 eV (56%) in RPBE. Of 5 differences over 0.3 eV between those cases, r²SCAN+rVV10 had the right sign in 3, and was off by 0.45 eV (55%) on average. One reference was measured in supercritical CO₂, and one is our slope through two measured rates. No barrier of a metal precursor, or on a nitride, was checked. As a rough test of energies, one molecule's ligand exchanges in r²SCAN+rVV10 released this share of a whole cycle's measured heat, which includes the film's condensation: 72% for Al₂O₃. RPBE has no dispersion term, so can put a state that dispersion binds, as it does a large adsorbed molecule, far too high. The methods' agreement is therefore also counted without it. A value “on a cluster” is a hybrid's on the slab, corrected to the named method on a cluster that is cut from it, and so isn't independent of that hybrid's."], "members": [{"member": "Br", "note": "Its first exchange was kept to paired silanols, and so may be at another site than that exchange's own record has. It lies at whichever site of one amorphous patch its own search chose, so a difference from another member can be that of their sites.", "r²SCAN+rVV10": 1.26, "CCSD(T) on a cluster": 1.2, "HSE06-D3(BJ)": 1.41, "rev-vdW-DF2": 1.23, "RPBE": 1.0, "ωB97M-V": 1.24}, {"member": "Cl", "note": "Its first exchange was kept to paired silanols, and so may be at another site than that exchange's own record has. It lies at whichever site of one amorphous patch its own search chose, so a difference from another member can be that of their sites.", "r²SCAN+rVV10": 0.98, "CCSD(T) on a cluster": 0.82, "HSE06-D3(BJ)": 0.88, "rev-vdW-DF2": 0.82, "RPBE": 0.55, "ωB97M-V": 0.93}, {"member": "NMe₂", "note": "Its first exchange was kept to paired silanols, and so may be at another site than that exchange's own record has. It lies at whichever site of one amorphous patch its own search chose, so a difference from another member can be that of their sites.", "r²SCAN+rVV10": 0.37, "CCSD(T) on a cluster": 0.45, "HSE06-D3(BJ)": 0.48, "rev-vdW-DF2": 0.42, "RPBE": -0.23, "ωB97M-V": 0.44}], "agreement": {"margin": 0.03, "all methods but CCSD(T) on a cluster and RPBE": {"on_each_member's_sign": {"agree": 3, "disagree": 0}, "on_each_pair's_order": {"agree": 3, "disagree": 0}}, "all methods": {"on_each_member's_sign": {"agree": 2, "disagree": 1}, "on_each_pair's_order": {"agree": 3, "disagree": 0}}, "HSE06-D3(BJ) against r²SCAN+rVV10": {"on_each_member's_sign": {"agree": 3, "disagree": 0}, "on_each_pair's_order": {"agree": 3, "disagree": 0}, "mean_difference": 0.0533, "mean_absolute_difference_as_percent_of_the_mean_size": 13.8, "mean_absolute_difference_in_changes_between_members_as_percent_of_their_mean_size": 28.1}, "rev-vdW-DF2 against r²SCAN+rVV10": {"on_each_member's_sign": {"agree": 3, "disagree": 0}, "on_each_pair's_order": {"agree": 3, "disagree": 0}, "mean_difference": -0.0467, "mean_absolute_difference_as_percent_of_the_mean_size": 9.2, "mean_absolute_difference_in_changes_between_members_as_percent_of_their_mean_size": 23.6}, "ωB97M-V against r²SCAN+rVV10": {"on_each_member's_sign": {"agree": 3, "disagree": 0}, "on_each_pair's_order": {"agree": 3, "disagree": 0}, "mean_difference": 0.0, "mean_absolute_difference_as_percent_of_the_mean_size": 5.4, "mean_absolute_difference_in_changes_between_members_as_percent_of_their_mean_size": 13.5}, "CCSD(T) on a cluster against r²SCAN+rVV10": {"on_each_member's_sign": {"agree": 3, "disagree": 0}, "on_each_pair's_order": {"agree": 3, "disagree": 0}, "mean_difference": -0.0467, "mean_absolute_difference_as_percent_of_the_mean_size": 11.5, "mean_absolute_difference_in_changes_between_members_as_percent_of_their_mean_size": 27.0}, "RPBE against r²SCAN+rVV10": {"on_each_member's_sign": {"agree": 2, "disagree": 1}, "on_each_pair's_order": {"agree": 3, "disagree": 0}, "mean_difference": -0.43, "mean_absolute_difference_as_percent_of_the_mean_size": 49.4, "mean_absolute_difference_in_changes_between_members_as_percent_of_their_mean_size": 38.2}}}]}